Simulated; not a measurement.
{"material": "amorphous Hf₂Si₂O₅N₂", "defect": "interstitial Cl", "method": "These results are calculated by density functional theory, in the hybrid HSE06 unless a key names another functional. The film is modelled by 6 periodic cells, with no surface, which were chosen from 12 for a low energy, a wide gap and few dangling bonds. First the learned potential PET-MAD-S 1.6 quenched them from the melt at about 70 K/ps, with springs to keep hot anions from pairing. r²SCAN then aged each by keeping whichever of over 100 local disturbances lowered it, and r²SCAN+rVV10 relaxed it to zero stress. Plain r²SCAN then relaxed its atoms once more. Each site is a random hollow of a cell. The film only relaxes about the defect, and isn't melted or annealed with it, so an impurity that was there during growth may be bonded otherwise. The search can move the defect by a bond or more, and to another place at each charge. Our plane-wave PAW DFT code relaxed each charge at fixed volume and spin, first in r²SCAN (500 eV) from distorted starts and from the neighbouring charges' structures, and then in HSE06 (450 eV) from the best of those, at Γ. Spin–orbit coupling and zero-point motion are left out. Charged cells have Kumagai and Oba's correction, and vertical levels that of Gake et al., both in our own code, with the film's dielectric constants from perturbation theory in r²SCAN, at Γ in one to three of its cells.", "known_error": "In our tests, mostly on vacancies, H and main-group guests in oxides and nitrides, a site's thermodynamic level in HSE06 moved by 0.05 eV in VASP at the same structures (root mean square), by 0.2 in a cell four times as large, and by 0.2 with 60% more starts, which moved a mean of six sites by 0.1. Most hardly moved, and a few by 1 eV or more. Those starts moved HSE06's vertical levels by 0.4 eV, and formation energies in both HSE06 and r²SCAN by 0.2, apart from two sites in Si₃N₄. Where we compared them, HSE06's gaps of such cells lay from about 1.5 eV under measured ones (SiO₂ and AlN) to about 1 over (Nb₂O₅), so whether a level near an edge is in a real film's gap isn't settled.", "check_against_measurements": "We found no measured level of an identified defect in an amorphous nitride. In HSE06, eleven vertical levels in amorphous oxides were 0.9 eV from measured absorption, photoemission and detrapping energies (root mean square), which misses our bar of 0.6, though an absorption also has the attraction that these leave out. The error in a change was 1.2 eV, against 2.1 for predicting none. HSE06's thermodynamic levels in two silicate glasses failed against redox potentials in melts: under 80% of pairs were in order, and changes were worse than predicting none. A melt compensates each charge and these cells don't, and the errors follow the defect's charge, by about 1 eV for each unit.", "definitions": "A level is the Fermi level at which two relaxed charges are equal in energy, whatever barrier lies between them. A vertical level keeps the atoms of its first charge, and has no attraction between electron and hole. Each method's edges are its own highest filled and lowest empty levels of the same cell with nothing added. They can be tail states, and they and the film's own traps can lie on the miscoordinated atoms that a fast quench leaves. U is the level at which a charge gains an electron less that at which it loses one. It is given only at sites where every carrier is on or beside the defect, so its mean needn't be the difference of the mean levels. A carrier counts as spread if under about half of it lies in a sphere of 15 atoms' volume. So small a cell can't hold a shallow, hydrogen-like state. A state with no unpaired electron is spin-restricted. Each method has its own state of each charge, which is the lowest that it found, except that one with a spread carrier has to be 0.7 eV lower to count, and one with a carrier trapped elsewhere 0.5 eV. Charges that weren't tried can be lower, as the film itself can trap further carriers. A bond is any contact within 0.45 Å of the covalent radii's sum that no third atom bridges at over 80°. Formation energies have the Fermi level at the method's own valence edge, and exchange atoms with Cl₂ molecules. They leave out what the glass itself gained, where undoing the defect shows a gain. An atom's spin or share is that in its Voronoi cell.", "charges_tried": ["+1", "0", "−1"], "site": "5 of 6", "place_angstrom": [5.93, 3.29, 5.15], "the_host_cells_atoms_by_number_of_bonds_in_r2scan": {"Hf": {"4": 2, "5": 2, "6": 10, "7": 6}, "N": {"3": 11, "4": 8, "5": 1}, "O": {"2": 23, "3": 24, "4": 3}, "Si": {"4": 20}}, "structure_before_relaxing_made_from_the_r2scan_host": {"lattice_angstrom": [[10.618, -0.481, -0.106], [-0.513, 11.614, -0.284], [-0.089, -0.256, 11.61]], "positions_angstrom": {"Hf1": [6.09, 10.87, 4.7], "Hf2": [5.88, 0.7, 11.68], "Hf3": [9.76, 3.67, 6.21], "Hf4": [1.76, 4.45, 9.17], "Hf5": [2.47, 8.96, 8.69], "Hf6": [9.91, 1.91, 2.24], "Hf7": [1.46, 0.13, 4.27], "Hf8": [2.86, 9.08, 4.97], "Hf9": [1.27, 7.53, 0.09], "Hf10": [4.61, 1.4, 3.72], "Hf11": [6.99, 8.47, 8.68], "Hf12": [1.08, 6.0, 3.4], "Hf13": [9.9, 6.25, 8.95], "Hf14": [1.81, 0.58, 9.73], "Hf15": [5.32, -0.4, 8.41], "Hf16": [8.43, -0.03, 9.3], "Hf17": [5.89, 6.72, 4.88], "Hf18": [1.42, 6.44, 6.51], "Hf19": [10.07, 9.62, 10.82], "Hf20": [10.38, 9.17, 7.0], "N21": [6.14, 7.63, 6.65], "N22": [10.36, 0.13, 10.39], "N23": [6.43, 0.44, 9.86], "N24": [4.68, 5.22, 5.79], "N25": [2.71, 1.22, 2.49], "N26": [1.7, 9.86, 3.48], "N27": [3.56, 3.17, 3.98], "N28": [1.33, 4.07, 2.5], "N29": [8.08, 9.82, 10.1], "N30": [0.23, 5.09, 7.69], "N31": [3.77, 3.9, 9.77], "N32": [4.62, 10.05, 6.0], "N33": [8.84, 2.13, 9.4], "N34": [4.44, 7.88, 3.98], "N35": [3.41, 7.6, 6.94], "N36": [6.13, 10.68, 0.53], "N37": [3.26, 1.52, 11.28], "N38": [-0.24, 3.24, 0.46], "N39": [10.15, 5.33, 4.83], "N40": [0.63, 1.97, 3.83], "O41": [10.26, 7.29, 3.1], "O42": [2.8, 5.41, 7.72], "O43": [8.35, 2.83, 2.98], "O44": [2.47, 7.1, 2.05], "O45": [5.02, 6.34, 1.87], "O46": [7.47, 2.22, 0.49], "O47": [5.77, 5.27, 11.04], "O48": [8.82, 7.84, 8.15], "O49": [6.4, 3.51, 9.19], "O50": [4.63, 1.17, 7.47], "O51": [4.69, 9.06, 8.51], "O52": [9.15, 0.14, 1.98], "O53": [9.87, 9.94, 2.9], "O54": [4.3, 8.8, 1.39], "O55": [5.83, 2.0, 2.27], "O56": [2.04, 4.97, 5.07], "O57": [7.78, 6.66, 4.2], "O58": [4.47, 3.91, 0.88], "O59": [8.12, 3.71, 7.21], "O60": [2.02, 1.0, 7.81], "O61": [5.23, 5.86, 8.55], "O62": [1.74, 7.43, 4.76], "O63": [2.45, 8.1, 10.43], "O64": [8.56, 4.93, 9.47], "O65": [5.99, 1.1, 5.02], "O66": [6.79, 4.5, 1.77], "O67": [2.13, 4.4, -0.09], "O68": [7.2, 9.95, 3.24], "O69": [10.13, 1.73, 6.39], "O70": [0.36, 5.96, 1.21], "O71": [8.37, 9.26, 0.91], "O72": [1.72, 9.71, 6.63], "O73": [3.01, 10.9, 9.09], "O74": [3.08, 0.7, 5.34], "O75": [7.27, -1.31, 8.09], "O76": [9.26, 10.97, 7.5], "O77": [0.87, 5.91, 10.16], "O78": [10.39, 10.8, 5.43], "O79": [0.55, 10.12, 9.12], "O80": [3.05, 3.07, 6.58], "O81": [-0.44, 8.03, 10.62], "O82": [4.67, 10.92, 3.02], "O83": [0.99, 2.65, 9.65], "O84": [9.69, 7.99, 5.55], "O85": [0.76, 7.8, 7.92], "O86": [1.76, -0.21, 0.22], "O87": [0.51, 9.14, 1.12], "O88": [6.41, 8.04, 10.59], "O89": [8.33, -0.1, 5.69], "O90": [3.76, 11.34, 0.65], "Si91": [7.13, 2.93, 1.91], "Si92": [9.35, 6.81, 4.5], "Si93": [3.2, 1.47, 6.83], "Si94": [5.55, 5.13, 0.95], "Si95": [10.17, 1.83, 10.39], "Si96": [4.04, 7.54, 2.38], "Si97": [8.38, 10.25, 2.23], "Si98": [0.35, 9.21, 2.73], "Si99": [4.81, 8.63, 6.88], "Si100": [9.75, 0.18, 6.35], "Si101": [8.0, 3.52, 8.86], "Si102": [7.07, 9.29, 11.37], "Si103": [0.84, 4.42, 0.93], "Si104": [4.27, 6.06, 7.24], "Si105": [4.78, 10.32, 1.49], "Si106": [3.4, 3.22, 11.27], "Si107": [2.08, 2.71, 3.21], "Si108": [3.43, 4.12, 5.36], "Si109": [5.3, 4.61, 9.61], "Si110": [2.92, 0.67, 0.92], "Cl111": [5.93, 3.29, 5.15]}}, "gap_in_hse06_ev": 4.62, "gap_in_r2scan_ev": 3.65, "levels": [{"charges": "+1/0", "above_valence_edge_in_hse06_ev": 1.08, "below_conduction_edge_in_hse06_ev": 3.54, "above_valence_edge_in_r2scan_ev": 0.25}, {"charges": "0/−1", "above_valence_edge_in_hse06_ev": 0.76, "below_conduction_edge_in_hse06_ev": 3.86, "above_valence_edge_in_r2scan_ev": 0.28}, {"charges": "+1/−1", "above_valence_edge_in_hse06_ev": 0.92, "below_conduction_edge_in_hse06_ev": 3.7, "above_valence_edge_in_r2scan_ev": 0.26}], "vertical_levels": [{"from_charge": "+1", "to_charge": "0", "above_valence_edge_in_hse06_ev": 4.44, "below_conduction_edge_in_hse06_ev": 0.18}, {"from_charge": "0", "to_charge": "−1", "above_valence_edge_in_hse06_ev": 2.25, "below_conduction_edge_in_hse06_ev": 2.37}], "u_by_charge_in_hse06_ev": {"0": -0.32}, "states_in_hse06": [{"charge": "+1", "unpaired_electrons": 0, "carriers": "on or beside the defect", "lowest_of_the_charges_tried_at_fermi_levels": "below 0.92 eV", "formation_energy_in_hse06_ev": -0.81, "formation_energy_in_r2scan_ev": -0.42, "correction_included_in_hse06_ev": 0.31, "bonds_of_the_added_Cl": "N at 1.76 Å", "new_bonds_between_anions": ["N24–Cl111 at 1.76 Å"], "other_minima": [{"uncorrected_energy_over_this_in_hse06_ev": 0.59, "unpaired_electrons": 2, "carriers": "some trapped elsewhere in the film"}], "unpaired_electrons_tried_in_either_method": [0, 2], "starts": {"HSE06": 3, "r²SCAN": 23}, "largest_force_ev_per_angstrom": 0.015, "relaxed_positions_of_atoms_that_moved_over_0.15_angstrom": {"O57": [7.81, 6.81, 4.16], "Si108": [3.27, 4.03, 5.37], "Cl111": [6.1, 4.32, 6.0]}}, {"charge": "0", "unpaired_electrons": 1, "carriers": "on or beside the defect", "formation_energy_in_hse06_ev": 0.27, "formation_energy_in_r2scan_ev": -0.18, "bonds_of_the_added_Cl": "Hf at 2.50 Å", "atoms_with_most_spin": [{"atom": "N24", "spin": 0.63, "from_the_added_atom_angstrom": 2.5, "bonds": "Si at 1.75, Si at 1.76, Hf at 2.24 Å"}, {"atom": "Cl111", "spin": 0.26}], "unpaired_electrons_tried_in_either_method": [1], "starts": {"HSE06": 2, "r²SCAN": 13}, "largest_force_ev_per_angstrom": 0.038, "relaxed_positions_of_atoms_that_moved_over_0.15_angstrom": {"N21": [5.93, 7.41, 6.7], "N24": [4.43, 5.32, 5.74], "O56": [1.87, 4.91, 5.14], "O57": [7.78, 7.03, 4.17], "Si104": [4.34, 6.19, 7.27], "Si108": [3.25, 4.07, 5.39], "Cl111": [6.54, 4.26, 4.87]}}, {"charge": "−1", "unpaired_electrons": 0, "lowest_of_the_charges_tried_at_fermi_levels": "above 0.92 eV", "formation_energy_in_hse06_ev": 1.03, "formation_energy_in_r2scan_ev": 0.1, "correction_included_in_hse06_ev": 0.0, "bonds_of_the_added_Cl": "Hf at 2.61, Hf at 2.72 Å", "unpaired_electrons_tried_in_either_method": [0], "starts": {"HSE06": 2, "r²SCAN": 10}, "largest_force_ev_per_angstrom": 0.018, "relaxed_positions_of_atoms_that_moved_over_0.15_angstrom": {"Hf3": [9.41, 3.76, 6.19], "Hf18": [1.23, 6.43, 6.49], "N24": [4.5, 5.3, 5.8], "N30": [0.05, 5.14, 7.68], "O42": [2.65, 5.47, 7.72], "O43": [8.4, 2.79, 2.81], "O47": [5.54, 5.44, 11.05], "O49": [6.36, 3.56, 9.46], "O57": [7.81, 7.05, 4.16], "O59": [7.99, 3.74, 7.48], "O64": [8.57, 4.95, 9.68], "O66": [6.84, 4.49, 1.57], "O69": [9.88, 1.82, 6.28], "Si101": [7.96, 3.55, 9.09], "Cl111": [7.1, 4.28, 4.85]}}]}